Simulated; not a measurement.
{"formula": "Ca6Au5", "space_group": "Immm", "property": "Bader charges", "method": {"name": "r²SCAN, with Bader's analysis of the density", "program": "our DFT code", "known_error": "In our tests on over 100 crystals, our DFT code's and VASP's mean charges of an element differed by 0.01 e in the median, and by about 0.3 e at most, in perchlorates, where our DFT code's match a calculation with all the electrons."}, "notes": ["Sites are numbered by element in the order of the structure's list, and are given only where an element's atoms differ by 0.05 e or more.", "A Bader charge is not an oxidation state: in a salt it's usually smaller, and in an alloy it also counts how the atoms share the space.", "Our own script averages the atoms' charges, and gives any maximum of the density on a bond between two like atoms of a non-metal or metalloid to those atoms.", "Electrons between the atoms, as in an electride, count as an atom's unless the density has a maximum there.", "The values leave out spin–orbit coupling."], "values": {"mean_charges_e": {"Ca": 1.36, "Au": -1.63}, "charges_of_unlike_sites_e": {"Au1": -1.81, "Au2": -1.45, "Au3": -1.72}, "mean_basin_volumes_Å3": {"Ca": 15.1, "Au": 38.0}}, "structure": {"cell": {"a": 5.094, "b": 7.21, "c": 15.279}, "sites": [["Ca", "4g", 0, 0.2464, 0], ["Ca", "8l", 0, 0.2519, 0.3324], ["Au", "2b", 0, 0.5, 0.5], ["Au", "4i", 0, 0, 0.1675], ["Au", "4j", 0.5, 0, 0.3359]], "relaxed_in": "r²SCAN", "starting_structure": "a calculated one from the Alexandria database"}, "ground_state": {"method": "r²SCAN", "program": "our DFT code", "energy_above_hull_meV_per_atom": 52, "magnetic_order": "none"}, "run_times": {"this_property": ["Our DFT code, r²SCAN single point with Bader charges (11 atoms, 320 k-points): 43 s on 4 vCPUs (AMD EPYC)."]}}